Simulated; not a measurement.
{"formula": "Ba3GeO", "space_group": "Imma", "property": "electric field gradients and quadrupole couplings", "method": {"name": "r²SCAN+rVV10", "program": "dft", "known_error": "In our tests on 74 crystals, 83 quadrupole couplings of various elements lay typically 10% from the measured ones, and within 25% four times in five, though small ones can be far off."}, "notes": ["The gradients are for atoms at rest. Vzz is the tensor's principal value of largest size. A coupling is the size of eQVzz/h, for the isotope's tabulated quadrupole moment Q (Stone, IAEA, INDC(NDS)-0833, 2021). A site's number counts its element's sites in the structure's order."], "caution": "The crystal's structure or ground state is in some doubt; see the notes after the results.", "values": {"sites": {"Ba1": {"Vzz_1e21_V_per_m2": -10.8, "asymmetry": 0.01, "isotope": "137Ba", "quadrupole_coupling_size_MHz": 61.5, "highest_NQR_line_MHz": 30.7}, "Ba2": {"Vzz_1e21_V_per_m2": -13.8, "asymmetry": 0.05, "isotope": "137Ba", "quadrupole_coupling_size_MHz": 78.6, "highest_NQR_line_MHz": 39.3}, "Ge": {"Vzz_1e21_V_per_m2": 0.59, "asymmetry": 0.06, "isotope": "73Ge", "quadrupole_coupling_size_MHz": 2.79, "highest_NQR_line_MHz": 0.465}, "O": {"Vzz_1e21_V_per_m2": 0.73, "asymmetry": 0.46, "Vzz_axis": "towards a neighbouring Ba", "isotope": "17O", "quadrupole_coupling_size_MHz": 0.45, "highest_NQR_line_MHz": 0.13}}}, "structure": {"cell": {"a": 7.532, "b": 10.717, "c": 7.544}, "sites": [["Ba", "4e", 0, 0.25, 0.0784], ["Ba", "8g", 0.25, 0.5405, 0.25], ["Ge", "4e", 0, 0.25, 0.5109], ["O", "4a", 0, 0, 0]], "relaxed_in": "r²SCAN+rVV10", "starting_structure": "a calculated one from the Alexandria database"}, "ground_state": {"method": "r²SCAN+rVV10", "program": "dft", "energy_above_hull_meV_per_atom": 0, "magnetic_order": "none"}, "notes_on_the_results": {"notes": ["By Löwdin's projections, O's p orbital along the axis of Vzz holds 1.65 electrons, and the two across it 1.67 each on average. These counts move charge from anions to cations, so they compare only between sites with like neighbours, and to about 0.03 electron. In our tests an imbalance of under 0.2 electron followed the gradient poorly.", "The remaining notes are on the crystal's structure and ground state.", "In r²SCAN+rVV10, a gap as narrow as this crystal's is often half the real one, or less."]}, "run_times": {"this_property": ["r²SCAN+rVV10 single point with electric field gradients (10 atoms, 5×5×5 k-mesh): 25 s on 4 vCPUs (AMD EPYC).", "r²SCAN+rVV10 single point (10 atoms, 5×5×5 k-mesh): 26 s on 4 vCPUs (AMD EPYC).", "Together these used 3.4 vCPU-minutes."]}}